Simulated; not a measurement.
{"material": "Au(111) on B-ended ZrB₂(0001) (aluminium diboride structure)", "family": "metal films on borides", "design": {"metal": "Au(111)", "substrate": "ZrB2(0001):B"}, "interface": "Au(111) on B-ended ZrB₂(0001) (aluminium diboride structure)", "metal_structure": "fcc", "model": "A clean film on a clean face, at 0 K. It is strained to a common cell with at least six of its atoms to a layer, and never to a smaller one or a multiple of that, even where the two lattices match, so it usually meets the face at many different sites. The work of adhesion is the work to part them, or twice the metal's surface energy if that is less. The contact angle follows from it by the Young–Dupré equation.", "method": "r²SCAN+rVV10 with PAW at 450 eV, in the DFT code. The learned potential PET-MAD searched for the face's reconstruction and the film's placing, and DFT relaxed the lowest that it found, with the ceramic's lower half held and the film's outer layers rigid. There is no dipole correction. The metal's surface energy is for the film's own strain, by r²SCAN+rVV10, with its own PAW datasets and a smooth cutoff centred on 420 eV. The crystal was strained in the plane as the film is, and its planes' spacing was relaxed. A slab of eight such planes, with one cell in the plane and so no room to reconstruct, was relaxed, and counted from that crystal. With no strain that method gives 1.21 J/m², against 1.22 at 450 eV in the DFT code. Each material's crystal, the ceramic's surface energy and an insulator's band edges were calculated once beforehand, and aren't among this design's timed runs. The crystals and edges are from the DFT code, and a surface energy whose method isn't given above is from the DFT code.", "check_against_measurements": {"summary": "The work of adhesion was compared with published wetting, mostly read at second hand (Samsonov 1973, Passerone 2006 and 2007, and others). Nearly all is of liquid drops, whose works were divided by 0.78, the median ratio of the liquids' measured tensions to the calculated surface energies. On 18 pairs, changes were 1.21 J/m² off, against 1.36 for predicting none. All 18 were calculated to wet fully, though 13 were measured at over 90°, perhaps on oxidised faces. Each value is then twice the metal's surface energy, whatever the substrate. With one disputed pair, Cu on TiB₂, the method is no better than predicting no change. The height is unchecked. Those pairs are all on TiB₂, ZrB₂ and HfB₂, so the other borides are unchecked, as are films of Sb, Bi and compounds.", "properties": {"work of adhesion": {"bar": "missed, with an error in a change of 1.21 J/m² where at most 0.45 was allowed, and 55% of signs right where 80% were needed", "least_change_taken_as_resolved": "1.3 J/m²"}}}, "caution": "Some of these results are doubtful; see the notes after them.", "work_of_adhesion_J_per_m2": 2.07, "work_to_part_J_per_m2": 2.73, "work_to_part_before_sides_relax_J_per_m2": 2.84, "work_to_part_by_PET_MAD_J_per_m2": 1.55, "given_back_as_sides_relax_J_per_m2": {"film": 0.05, "ceramic": 0.06}, "contact_angle_degrees": 0, "metal_surface_energy_J_per_m2": 1.03, "ceramic_surface_energy_mean_of_both_faces_J_per_m2": 4.35, "first_layer_above_highest_ceramic_atom_angstrom": 2.17, "first_layer_to_nearest_ceramic_atom": {"Au–B": {"least_angstrom": 2.26, "mean_angstrom": 2.4, "film_atoms": 9, "film_atoms_near_the_least": 8, "near_means_within_angstrom": 0.35}, "Au–Zr": {"least_angstrom": 4.01, "mean_angstrom": 4.09, "film_atoms": 9, "film_atoms_near_the_least": 7, "near_means_within_angstrom": 0.35}}, "in_the_top_angstrom_of_a_cell_of_the_bare_face": "2 B", "area_angstrom2": 60.7, "film_principal_strains": [-0.0376, -0.0376], "angle_as_laid_between_film_shortest_in_plane_bond_and_face_shortest_repeat_degrees": 19.1, "k_mesh": [4, 4, 1], "structure_relaxed_by_PET_MAD": {"cell_angstrom": [[-7.91, 2.74, 0.0], [-6.328, -5.48, 0.0], [0.0, 0.0, 29.369]], "elements": ["B", "B", "B", "B", "B", "B", "B", "B", "B", "B", "B", "B", "B", "B", "Zr", "Zr", "Zr", "Zr", "Zr", "Zr", "Zr", "B", "B", "B", "B", "B", "B", "B", "B", "B", "B", "B", "B", "B", "B", "Zr", "Zr", "Zr", "Zr", "Zr", "Zr", "Zr", "B", "B", "B", "B", "B", "B", "B", "B", "B", "B", "B", "B", "B", "B", "Zr", "Zr", "Zr", "Zr", "Zr", "Zr", "Zr", "Au", "Au", "Au", "Au", "Au", "Au", "Au", "Au", "Au", "Au", "Au", "Au", "Au", "Au", "Au", "Au", "Au", "Au", "Au", "Au", "Au", "Au", "Au", "Au", "Au", "Au", "Au", "Au", "Au", "Au", "Au", "Au", "Au", "Au", "Au", "Au"], "positions_angstrom": [[-4.739, 0.916, 14.23], [-9.489, -1.832, 14.23], [-7.912, -4.564, 14.229], [-6.338, -1.821, 14.241], [-12.652, -1.84, 14.242], [-3.15, -1.818, 14.243], [-7.907, 0.914, 14.2], [-9.49, -3.653, 14.195], [-7.909, -0.909, 14.232], [-6.338, -3.661, 14.24], [-4.746, -0.9, 14.241], [-11.06, -0.919, 14.243], [-1.577, -0.915, 14.232], [-6.33, 1.825, 14.232], [-11.067, -2.736, 12.505], [-9.489, 0.007, 12.505], [-7.908, -2.742, 12.505], [-6.33, 0.0, 12.506], [-4.744, -2.738, 12.55], [-3.166, 0.005, 12.505], [-7.904, 2.739, 12.505], [-4.744, 0.914, 10.735], [-9.491, -1.825, 10.735], [-7.907, -4.565, 10.735], [-6.322, -1.828, 10.739], [-12.654, -1.821, 10.74], [-3.166, -1.827, 10.739], [-7.908, 0.914, 10.732], [-9.49, -3.654, 10.732], [-7.908, -0.914, 10.736], [-6.322, -3.652, 10.74], [-4.745, -0.918, 10.74], [-11.075, -0.911, 10.74], [-1.581, -0.914, 10.736], [-6.326, 1.828, 10.736], [-11.074, -2.74, 8.962], [-9.492, 0.0, 8.962], [-7.91, -2.74, 8.962], [-6.328, 0.0, 8.962], [-4.746, -2.74, 8.962], [-3.164, 0.0, 8.962], [0.0, 0.0, 8.962], [-4.746, 0.914, 7.189], [-9.492, -1.826, 7.189], [-7.91, -4.566, 7.189], [-6.328, -1.826, 7.189], [-12.655, -1.826, 7.189], [-3.164, -1.826, 7.189], [-7.91, 0.914, 7.189], [-9.493, -3.654, 7.189], [-7.911, -0.914, 7.189], [-6.329, -3.654, 7.189], [-4.747, -0.914, 7.189], [-11.074, -0.914, 7.189], [-1.583, -0.914, 7.189], [-6.329, 1.826, 7.189], [-11.074, -2.74, 5.5], [-9.492, -0.0, 5.5], [-7.91, -2.74, 5.5], [-6.328, -0.0, 5.5], [-4.746, -2.74, 5.5], [-3.164, 0.0, 5.5], [-0.0, 0.0, 5.5], [-7.32, -1.738, 16.38], [-5.156, 0.007, 16.38], [-9.478, -3.656, 16.463], [-4.731, -2.742, 16.592], [-2.568, -1.001, 16.382], [-6.899, -4.484, 16.377], [-10.048, -1.007, 16.378], [-7.896, 0.911, 16.478], [-12.216, -2.745, 16.379], [-8.946, -2.134, 18.915], [-6.837, -0.304, 18.948], [-11.072, -3.959, 18.915], [-6.334, -3.051, 18.969], [-4.2, -1.211, 18.972], [-8.428, -4.887, 18.915], [-11.584, -1.239, 18.97], [-9.48, 0.591, 18.947], [-13.711, -3.048, 18.946], [-10.546, -2.445, 21.502], [-8.436, -0.618, 21.502], [-6.327, 1.209, 21.502], [-7.909, -3.358, 21.502], [-5.8, -1.531, 21.502], [-3.69, 0.295, 21.502], [-5.272, -4.271, 21.502], [-3.163, -2.445, 21.502], [-1.054, -0.618, 21.502], [-7.382, -1.836, 23.869], [-5.272, -0.009, 23.869], [-9.491, -3.662, 23.869], [-4.745, -2.749, 23.869], [-2.636, -0.922, 23.869], [-6.854, -4.576, 23.869], [-10.018, -0.922, 23.869], [-7.909, 0.904, 23.869], [-12.128, -2.749, 23.869]]}, "structure_relaxed_by_DFT": {"cell_angstrom": [[-7.91, 2.74, 0.0], [-6.328, -5.48, 0.0], [0.0, 0.0, 29.369]], "elements": ["B", "B", "B", "B", "B", "B", "B", "B", "B", "B", "B", "B", "B", "B", "Zr", "Zr", "Zr", "Zr", "Zr", "Zr", "Zr", "B", "B", "B", "B", "B", "B", "B", "B", "B", "B", "B", "B", "B", "B", "Zr", "Zr", "Zr", "Zr", "Zr", "Zr", "Zr", "B", "B", "B", "B", "B", "B", "B", "B", "B", "B", "B", "B", "B", "B", "Zr", "Zr", "Zr", "Zr", "Zr", "Zr", "Zr", "Au", "Au", "Au", "Au", "Au", "Au", "Au", "Au", "Au", "Au", "Au", "Au", "Au", "Au", "Au", "Au", "Au", "Au", "Au", "Au", "Au", "Au", "Au", "Au", "Au", "Au", "Au", "Au", "Au", "Au", "Au", "Au", "Au", "Au", "Au", "Au"], "positions_angstrom": [[-4.747, 0.91, 14.22], [-9.494, -1.824, 14.219], [-7.906, -4.566, 14.218], [-6.341, -1.828, 14.226], [-12.648, -1.837, 14.224], [-3.16, -1.815, 14.226], [-7.91, 0.913, 14.22], [-9.492, -3.654, 14.214], [-7.907, -0.917, 14.218], [-6.332, -3.666, 14.226], [-4.754, -0.904, 14.227], [-11.062, -0.913, 14.226], [-1.585, -0.916, 14.22], [-6.327, 1.83, 14.22], [-11.069, -2.739, 12.5], [-9.491, 0.004, 12.501], [-7.911, -2.746, 12.5], [-6.333, -0.001, 12.501], [-4.746, -2.74, 12.534], [-3.168, 0.003, 12.501], [-7.907, 2.736, 12.5], [-4.747, 0.912, 10.731], [-9.492, -1.826, 10.731], [-7.909, -4.567, 10.731], [-6.326, -1.829, 10.734], [-12.655, -1.824, 10.734], [-3.167, -1.828, 10.734], [-7.91, 0.913, 10.729], [-9.492, -3.653, 10.729], [-7.909, -0.914, 10.731], [-6.325, -3.653, 10.734], [-4.746, -0.916, 10.734], [-11.076, -0.911, 10.734], [-1.583, -0.913, 10.731], [-6.328, 1.827, 10.731], [-11.074, -2.74, 8.962], [-9.492, 0.0, 8.962], [-7.91, -2.74, 8.962], [-6.328, 0.0, 8.962], [-4.746, -2.74, 8.962], [-3.164, 0.0, 8.962], [0.0, 0.0, 8.962], [-4.746, 0.914, 7.189], [-9.492, -1.826, 7.189], [-7.91, -4.566, 7.189], [-6.328, -1.826, 7.189], [-12.655, -1.826, 7.189], [-3.164, -1.826, 7.189], [-7.91, 0.914, 7.189], [-9.493, -3.654, 7.189], [-7.911, -0.914, 7.189], [-6.329, -3.654, 7.189], [-4.747, -0.914, 7.189], [-11.074, -0.914, 7.189], [-1.583, -0.914, 7.189], [-6.329, 1.826, 7.189], [-11.074, -2.74, 5.5], [-9.492, 0.0, 5.5], [-7.91, -2.74, 5.5], [-6.328, 0.0, 5.5], [-4.746, -2.74, 5.5], [-3.164, 0.0, 5.5], [-0.0, 0.0, 5.5], [-7.348, -1.743, 16.346], [-5.19, 0.012, 16.354], [-9.496, -3.651, 16.476], [-4.75, -2.736, 16.539], [-2.592, -0.984, 16.348], [-6.91, -4.491, 16.345], [-10.06, -0.991, 16.347], [-7.915, 0.917, 16.489], [-12.22, -2.744, 16.349], [-8.938, -2.131, 18.867], [-6.826, -0.308, 18.899], [-11.065, -3.96, 18.877], [-6.325, -3.052, 18.931], [-4.192, -1.214, 18.934], [-8.419, -4.888, 18.87], [-11.577, -1.238, 18.927], [-9.477, 0.591, 18.899], [-13.701, -3.044, 18.904], [-10.542, -2.444, 21.404], [-8.433, -0.618, 21.404], [-6.323, 1.209, 21.404], [-7.905, -3.358, 21.404], [-5.796, -1.531, 21.404], [-3.687, 0.296, 21.404], [-5.269, -4.271, 21.404], [-3.16, -2.444, 21.404], [-1.05, -0.618, 21.404], [-7.378, -1.836, 23.772], [-5.269, -0.009, 23.772], [-9.487, -3.662, 23.772], [-4.742, -2.749, 23.772], [-2.632, -0.922, 23.772], [-6.851, -4.576, 23.772], [-10.015, -0.922, 23.772], [-7.905, 0.904, 23.772], [-12.124, -2.749, 23.772]]}, "work_of_adhesion_is_capped": "The calculated work to part is larger than the metal's own work of cohesion, so the work of adhesion is the latter. The work to part is the interface's, and a margin of under about 0.1 J/m² doesn't settle which would break first.", "notes_on_the_results": {"warnings": ["To fit the cell, the film's area is reduced by over 5%. The metal's surface energy is that strained film's. The comparison with measurements used unstrained ones, so it doesn't test this one.", "The work to part, the contact angle and any cap on the work of adhesion are the strained film's too. A thick film or a drop would shed the strain, and its values would need a less strained cell."]}, "run_times": ["search of a film's placings with PET-MAD (99 atoms): 58 s on 16 vCPUs (AMD EPYC).", "r²SCAN+rVV10 relaxation of a slab, 5 runs (36 to 99 atoms): 39 to 354 s each on 16 vCPUs (AMD EPYC, Intel Xeon).", "r²SCAN+rVV10 relaxation of a metal's crystal and slab, 2 runs (8 atoms): 27 to 65 s each on 16 vCPUs (Intel Xeon)."]}